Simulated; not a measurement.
{"formula": "MgNi2P2", "space_group": "I4/mmm", "property": "electric field gradients and quadrupole couplings", "method": {"name": "r²SCAN", "program": "our DFT code", "known_error": "In our tests on 74 crystals, 83 quadrupole couplings of various elements lay typically 10% from the measured ones, and within 25% four times in five, though small ones can be far off."}, "notes": ["The gradients are for atoms at rest. Vzz is the tensor's principal value of largest size. A coupling is the size of eQVzz/h, for the isotope's tabulated quadrupole moment Q (Stone, IAEA, INDC(NDS)-0833, 2021).", "The gradient at Ni is less sure than the known error says. In our repeats of gradients over 0.3 × 10²¹ V/m² that passed our other checks, our DFT code's and VASP's sizes differed by over a quarter at 17 of 48 sites of Ni and 12 of 44 of Ir, against 4% of all others."], "caution": "Some of these results are doubtful; see the notes after them.", "structure": {"cell": {"a": 3.817, "c": 8.996}, "sites": [["Mg", "2a", 0, 0, 0], ["Ni", "4d", 0, 0.5, 0.25], ["P", "4e", 0, 0, 0.3792]], "relaxed_in": "r²SCAN", "starting_structure": "a calculated one from the Alexandria database"}, "values": {"sites": {"Mg": {"Vzz_1e21_V_per_m2": -0.39, "asymmetry": 0.0, "Vzz_axis": "along c", "isotope": "25Mg", "quadrupole_coupling_size_MHz": 1.86, "highest_NQR_line_MHz": 0.557}, "Ni": {"Vzz_1e21_V_per_m2": 0.76, "asymmetry": 0.0, "isotope": "61Ni", "quadrupole_coupling_size_MHz": 2.96, "highest_NQR_line_MHz": 1.48}, "P": {"Vzz_1e21_V_per_m2": 3.36, "asymmetry": 0.0}}}, "ground_state": {"method": "r²SCAN", "program": "our DFT code", "energy_above_hull_meV_per_atom": 22, "magnetic_order": "none"}, "notes_on_the_results": {"notes": ["At Ni and P, a coarser mesh of k-points may change the gradient by up to a quarter, or by 0.04 × 10²¹ V/m² where it is small."]}, "run_times": {"this_property": ["Our DFT code, r²SCAN single point with electric field gradients, 2 runs (5 atoms): 16 s (3,087 k-points) and 27 s (6,561 k-points) on 4 vCPUs (AMD EPYC)."]}}